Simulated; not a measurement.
{"formula": "Y3Cu2Sn4", "space_group": "C2/m", "property": "relaxed structure and formation energy", "method": {"name": "r²SCAN", "program": "dft", "known_error": "On alloys and other crystals with few anions or none in our tests, it missed measured formation enthalpies by 0.05 eV per atom and volumes by 1.5% on average. Its competing phases and elements may have used any of our builds. Put on one zero, their energies agreed within 0.13 meV per atom in nine of ten, but about one magnetic run in fifty ended in another state."}, "notes": ["The values with spin–orbit coupling rest on a further run, with no atom moved. All the others leave it out.", "The hull is built from a list of measured and predicted phases of these elements, in the same method. Most of those were relaxed by a learned potential and then loosely by DFT, which in a few left the potential's cell as it was.", "In our tests the cohesive energies of 22 transition metals missed by 0.4 eV per atom on average, and a compound carries its elements' errors in proportion.", "The states at the Fermi level are averaged over about 0.1 eV.", "A label such as Y1 counts that element's sites, in the structure's order.", "The formation energy is relative to hcp Y (ferromagnetic in r²SCAN, unlike the real metal; the moments lower that metal by about 40 meV per Y atom), fcc Cu and grey Sn.", "Our list of phases has no other structure of this formula, so none was compared.", "r²SCAN puts grey tin, the reference for Sn, about 0.1 eV per atom too far below white tin, the metal (against the real difference in Mehl et al., arXiv:2010.07168). So a metal's formation energy can be about 0.1 eV too high for each Sn atom, as our fit to measured intermetallics also finds, with a wide scatter. That changes its energy above the hull only where elemental Sn is a competing phase."], "structure": {"cell": {"a": 11.398, "b": 4.497, "c": 8.646, "beta": 105.53}, "sites": [["Y", "2a", 0, 0, 0], ["Y", "4i", 0.343, 0, 0.3336], ["Cu", "4i", 0.4126, 0, 0.729], ["Sn", "4i", 0.0745, 0, 0.3908], ["Sn", "4i", 0.2887, 0, 0.9278]], "relaxed_in": "r²SCAN", "before_relaxation": {"source": "a guess, made by putting other elements into a known structure and scaling its cell", "space_group": "C2/m", "cell": {"a": 11.697, "b": 4.221, "c": 8.585, "beta": 96.39}, "sites": [["Y", "2a", 0, 0, 0], ["Y", "4i", 0.337, 0, 0.3334], ["Cu", "4i", 0.3896, 0, 0.7195], ["Sn", "4i", 0.058, 0, 0.3881], ["Sn", "4i", 0.2815, 0, 0.9402]]}}, "values": {"formation_energy_eV_per_atom": -0.575, "energy_above_hull_meV_per_atom": 92, "cohesive_energy_eV_per_atom": 4.26, "band_gap_eV": 0.0, "states_at_fermi_level_per_eV_per_atom": 0.39, "unenhanced_sommerfeld_coefficient_mJ_per_K2_per_mol_of_atoms": 0.91, "density_g_per_cm3": 6.76, "volume_Å3_per_atom": 23.72, "magnetic_order": "none", "formation_energy_with_spin_orbit_eV_per_atom": -0.576, "band_gap_with_spin_orbit_eV": 0.0, "states_at_fermi_level_with_spin_orbit_per_eV_per_atom": 0.39, "dimensions_of_bonding": 3, "is_polar": false, "nearest_neighbours_Å": {"Cu–Sn": 2.5, "Y–Cu": 2.98}, "neighbours": {"Y1": "4 Cu at 3.21 Å and 8 Sn (4 at 3.23, 2 at 3.26 and 2 at 3.51 Å)", "Y2": "4 Cu (1 at 2.98, 1 at 3.30 and 2 at 3.60 Å) and 8 Sn (3 at 3.23, 2 at 3.26 and 3 at 3.40 Å)", "Cu": "3 Sn at 2.50 Å and 6 Y at 2.98 to 3.60 Å", "Sn1": "2 Cu at 2.50 Å (128° apart), 1 Sn at 2.86 Å and 6 Y (3 at 3.23, 1 at 3.26 and 2 at 3.40 Å)", "Sn2": "1 Cu at 2.50 Å, 2 Sn at 2.83 Å and 6 Y at 3.23 to 3.51 Å"}, "shortest_distances_of_other_pairs_Å": {"Y–Y": 3.95}, "lowest_mixture_of_other_formulas": [{"formula": "YCuSn", "space_group": "F-43m", "share_of_atoms": 0.667, "formation_energy_eV_per_atom": -0.681, "structure_is_from": "our own calculations"}, {"formula": "YSn2", "space_group": "Cmcm", "share_of_atoms": 0.333, "formation_energy_eV_per_atom": -0.639, "structure_is_from": "the Materials Project"}], "energy_above_that_mixture_meV_per_atom": 92}, "notes_on_the_results": {"notes": ["DFT reaches this structure both by itself and after a learned potential has taken the relaxation's first steps. No distortion of lower symmetry was looked for, except any that an order of spins or orbitals brings, so the crystal may be unstable against one.", "No lower state came from starting with parallel or opposed spins."]}, "run_times": {"relaxation_and_ground_state": ["The learned potential PET-MAD, first guess at the structure, which DFT may not use (9 atoms): 16 s on 4 vCPUs (Intel Xeon).", "r²SCAN single point, 4 runs (9 atoms): from 17 s (180 k-points, light settings) to 33 s (48 k-points, spin-polarised) on 4 vCPUs (Intel Xeon), summing to 97 s.", "r²SCAN single point, 9 runs: from 6 s (9 atoms, 180 k-points, spin-polarised, light settings) to 45 s (18 atoms, 90 k-points, spin-polarised, light settings) on 16 vCPUs, summing to 2.7 min.", "r²SCAN relaxation, 3 runs (9 atoms): from 4 s (72 k-points, 2 steps) to 10 s (200 k-points, 7 steps) on 16 vCPUs (AMD EPYC), summing to 21 s.", "r²SCAN single point with band energies (9 atoms, 240 k-points, bands at 264 k-points): 10 s on 16 vCPUs (AMD EPYC).", "r²SCAN single point with density of states (9 atoms, 108 k-points, 864-point k-mesh for the density of states): 7 s on 16 vCPUs (AMD EPYC).", "r²SCAN+SOC single point with density of states (9 atoms, 108 k-points, 864-point k-mesh for the density of states): 22 s on 16 vCPUs (AMD EPYC).", "Together these used 67 vCPU-minutes."]}}